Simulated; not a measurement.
{"formula": "SnVO2", "space_group": "C2/m", "property": "thermal expansion", "method": {"name": "the quasi-harmonic approximation to first order (Grüneisen's relation), by finite displacements in r²SCAN+U", "program": "The DFT code for the forces and stresses, with our own scripts for the phonons and their sums", "known_error": "In our test of r²SCAN on 24 metals, mostly elements, which left out unsettled results, the mean coefficient near 300 K was typically 10% from the measured one, and nine in ten were within 27%."}, "notes": ["Wavevectors q are in the reciprocal axes of the conventional cell.", "The values leave out spin–orbit coupling.", "The remaining notes are on the crystal's structure and ground state.", "r²SCAN+U can choose the wrong magnetic order, or give one to a crystal that really has none.", "With a U, an order of the d orbitals can distort a crystal far more than it really does."], "caution": "The crystal's structure or ground state is in some doubt; see the notes after the results.", "values": {"mean_linear_expansion_at_300_K_1e-6_per_K": null}, "structure": {"cell": {"a": 5.449, "b": 3.032, "c": 6.816, "beta": 104.53}, "sites": [["Sn", "2a", 0, 0, 0], ["V", "2d", 0, 0.5, 0.5], ["O", "4i", 0.1125, 0, 0.347]], "relaxed_in": "r²SCAN+U (U = 1 eV on V)", "starting_structure": "a calculated one from the Alexandria database"}, "ground_state": {"method": "r²SCAN+U", "program": "dft", "energy_above_hull_meV_per_atom": 111, "magnetic_order": "antiferromagnetic", "kind_of_order_is_decided_in_this_method": false}, "notes_on_the_results": {"notes": ["The expansion isn't settled, since its modes vary too much over the zone: a set of wavevectors and a finer one give mean linear coefficients of 9.5 and 9.6 × 10⁻⁶/K, and differ by up to 2.8 in one direction. The numbers that follow may be far off, and aren't counted as results. The phonons are frozen waves at 10 special wavevectors, in supercells of up to 32 atoms, with the crystal pulled and pushed by up to 0.8%. As a check, a set that samples the zone more coarsely (4 special wavevectors, in supercells of up to 24 atoms) gives a mean coefficient of 9.5 × 10⁻⁶/K and a mean Grüneisen parameter of 1.51, both at 300 K. In one direction the two sets' coefficients differ by up to 2.8 × 10⁻⁶/K. Both sets were chosen from the lattice alone, since none of the learned potentials could guide the choice.", "At 300 K the mean linear coefficient is 9.6 × 10⁻⁶/K: 2.1 along a, 10.2 along b and 17.4 along c. The mean coefficient is 5.3 at 100 K, 8.3 at 200 K, 10.2 at 400 K, 10.5 at 500 K, 10.7 at 700 K and 10.9 at 1000 K, and averages 10.6 from 300 to 1000 K. By 1300 K its length in one direction has changed by over 1.7%, beyond which this first-order theory isn't trusted. At face value, and if the crystal stays solid, it gives 10.9 at 1300 K. The modes and the stiffness are kept as at 0 K, so above 300 K a real crystal's coefficient usually rises further than these do.", "At 300 K the coefficient is the mean Grüneisen parameter, 1.51, times the heat capacity, 2.52 J/(K cm³), over three times the bulk modulus, 132.7 GPa by Reuss's bound, all at the volume that zero-point motion gives at 0 K. The first two multiply to the thermal pressure coefficient, by which the pressure rises at fixed volume: 3.81 MPa/K. The full quasi-harmonic approximation, which lets the crystal soften as it swells, gives 10.9 × 10⁻⁶/K, which is no surer. Here the full approximation takes each frequency as a straight line in the strain. In our test on seven cubic crystals, a fifth to a third of its rise over the first-order value came from that simplification.", "The lowest third of the modes, at 112 cm⁻¹ on average and with 72% of their kinetic energy on Sn, have a Grüneisen parameter of 2.18, and add 5.4 × 10⁻⁶/K to the mean coefficient. For the middle third (305 cm⁻¹, 52% on O) those are 1.08 and 2.3, and for the highest (455 cm⁻¹, 88% on O) 1.13 and 1.9. In the coarser set of wavevectors the parameters differ from these by up to 0.02, and the frequencies by up to 3%. Modes with a negative Grüneisen parameter cancel 3% of what the rest adds. In the coarser set that share is 1%.", "In so low a symmetry the expansion's principal directions needn't be the cell's axes. The three principal coefficients are 1.1, 10.2 and 17.4 × 10⁻⁶/K at 300 K. The lowest lies at 15° to a, 90° to b and 90° to c, and the highest at 75° to a, 90° to b and 0° to c. At that rate β changes by +0.23° for each 1000 K.", "Zero-point motion changes the static crystal's volume by +0.59%, and warming to 300 K by a further +0.56%, which makes 13.78 Å³ per atom. That takes the bulk modulus from the static crystal's 135.4 GPa to 130.0. The heat capacity at 300 K is 20.8 J/(K·mol of atoms) at constant volume, and 21.1 at constant pressure. Of each, 0.1 is the electrons'.", "The calculated modes' frequencies follow, in cm⁻¹ at the volume of 0 K, with each one's Grüneisen parameter under an even pressure in brackets. At q = (0, 0, 1/4), which stands for 6.2% of the zone: 26 (−1.54), 28 (−1.12), 58 (−1.95), 65 (−1.51), 88 (1.29), 185 (3.36), 367 (2.12), 390 (1.00), 404 (0.99), 432 (1.74), 448 (1.23), 547 (0.07). At q = (1/2, 0, 1/4), which stands for 6.2% of the zone: 57 (0.21), 93 (3.08), 131 (1.61), 142 (−0.08), 190 (1.43), 220 (1.02), 353 (2.21), 376 (1.96), 389 (1.05), 410 (1.90), 467 (1.02), 570 (0.36). At q = (1/2, 0, −1/4), which stands for 6.2% of the zone: 56 (0.46), 75 (1.56), 130 (1.81), 142 (−0.12), 168 (3.94), 218 (0.79), 353 (2.20), 355 (2.04), 389 (1.05), 434 (1.05), 475 (1.47), 567 (0.33). At q = (1, 0, −1/4), which stands for 6.2% of the zone: 54 (−0.12), 83 (4.97), 167 (2.09), 198 (0.14), 220 (0.57), 302 (1.79), 357 (2.12), 361 (1.99), 366 (1.34), 425 (1.46), 437 (1.13), 544 (0.33). At q = (1/4, 1/4, −1/4), which stands for 12.5% of the zone: 59 (0.31), 64 (3.46), 129 (1.84), 151 (0.03), 174 (3.12), 247 (0.64), 365 (1.58), 380 (1.10), 407 (1.40), 425 (1.18), 466 (1.35), 536 (0.49). At q = (1/4, 1/4, 1/4), which stands for 12.5% of the zone: 60 (0.22), 79 (5.08), 130 (1.77), 152 (0.12), 187 (1.68), 248 (0.61), 362 (1.56), 380 (1.21), 401 (1.10), 414 (1.68), 483 (1.27), 534 (0.46). At q = (3/4, 1/4, 1/4), which stands for 12.5% of the zone: 71 (7.39), 121 (1.47), 149 (1.99), 212 (0.13), 252 (0.68), 301 (0.45), 352 (1.19), 366 (1.97), 380 (1.87), 410 (1.12), 460 (1.22), 522 (0.65). At q = (3/4, 1/4, −1/4), which stands for 12.5% of the zone: 72 (6.82), 120 (1.54), 155 (2.19), 203 (0.35), 257 (0.70), 302 (0.59), 320 (1.84), 356 (1.40), 399 (0.91), 425 (1.49), 456 (1.48), 523 (0.63). At q = (1/2, 1/2, −1/4), which stands for 12.5% of the zone: 61 (−0.18), 69 (8.28), 177 (1.16), 200 (0.83), 220 (0.14), 326 (1.78), 355 (1.28), 362 (0.67), 418 (1.62), 426 (1.02), 480 (1.30), 509 (0.64). At q = (0, 1/2, 1/4), which stands for 12.5% of the zone: 69 (8.11), 107 (1.86), 166 (1.13), 192 (0.64), 244 (0.38), 336 (1.50), 347 (0.58), 363 (1.80), 397 (1.08), 427 (1.33), 475 (1.36), 515 (0.60).", "In DFT the crystal has no imaginary mode at the wavevectors that were calculated for these numbers, at the volume that it has at rest. The electrons are smeared by 0.25 eV, which can hide an instability that comes from states near the Fermi level. But in the learned potential PET-OMat, which relaxes the structure in place of DFT, the crystal has modes that are very soft or change very steeply with strain. If it has a very soft mode after all, so few wavevectors miss what that adds. In a metal the axes are much less sure than their mean. Left out are defects, melting and other changes of phase, and any anharmonicity beyond the modes' shift with strain. The spins are held in their order of 0 K at every temperature, so the change of volume as that order is lost, as in Invar, is left out too, as is their heat capacity. Heat's excitation of an ion's low-lying d or f levels isn't calculated, so where such levels are unequally filled the axes can be far off.", "A separate calculation of its harmonic spectrum, by frozen waves, found no imaginary mode at its own wavevectors.", "The remaining notes are on the crystal's structure and ground state.", "The crystal's relaxation began in space group R-3m with 4 atoms in the primitive cell, and didn't keep that symmetry.", "The magnetic order is undecided, since the lowest states are too close to rank with confidence.", "The crystal comes out as a metal with its U, which suits insulators: a U favours moments, and an order of charges or orbitals that would open a gap can be missed."]}, "run_times": {"this_property": ["The learned potential PET-OMat, relaxation, and quasi-harmonic phonons in supercells (4-atom unit cell): 66 s on 4 vCPUs (AMD EPYC).", "r²SCAN+U single point, 588 runs (spin-polarised): from 15 s (8 atoms, 240 k-points) to 3.8 min (32 atoms, 72 k-points) on 16 vCPUs, summing to 16 h.", "Together these used 251 vCPU-hours."]}}